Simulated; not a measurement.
{"formula": "ZrMn6Ga2Sn4", "space_group": "P6/mmm", "property": "relaxed structure and formation energy", "method": {"name": "r²SCAN", "program": "dft", "known_error": "On magnetic metals in our tests, it missed measured formation enthalpies by 0.08 eV per atom and volumes by 2% on average. Its competing phases and elements may have used any of our builds. Put on one zero, their energies agreed within 0.13 meV per atom in nine of ten, but about one magnetic run in fifty ended in another state."}, "notes": ["A learned potential took the relaxation's first steps, and DFT finished it. No distortion of lower symmetry was looked for, except any that an order of spins or orbitals brings, so the crystal may be unstable against one.", "The values with spin–orbit coupling rest on a further run, with no atom moved and the spins started along c. All the others leave it out.", "The hull is built from a list of measured and predicted phases of these elements, in the same method. Most of those were relaxed by a learned potential and then loosely by DFT, which in a few left the potential's cell as it was.", "In our tests the cohesive energies of 22 transition metals missed by 0.4 eV per atom on average, and a compound carries its elements' errors in proportion.", "The states at the Fermi level are averaged over about 0.1 eV.", "A label such as Sn1 counts that element's sites, in the structure's order.", "The relaxed crystal is itself among the listed phases, one from the Materials Project.", "r²SCAN puts grey tin, the reference for Sn, about 0.1 eV per atom too far below white tin, the metal (against the real difference in Mehl et al., arXiv:2010.07168). So a metal's formation energy can be about 0.1 eV too high for each Sn atom, as our fit to measured intermetallics also finds, with a wide scatter. That changes its energy above the hull only where elemental Sn is a competing phase.", "r²SCAN can give a metal moments that are too large, or that the real one lacks, and can choose the wrong order.", "r²SCAN's large moments on Mn made several metals' volumes over 5% too large in our tests."], "caution": "Some of these results are doubtful; see the notes after them.", "structure": {"cell": {"a": 5.509, "c": 8.884}, "sites": [["Zr", "1a", 0, 0, 0], ["Mn", "6i", 0.5, 0, 0.2562], ["Ga", "2d", "1/3", "2/3", 0.5], ["Sn", "2c", "1/3", "2/3", 0], ["Sn", "2e", 0, 0, 0.3354]], "relaxed_in": "r²SCAN", "before_relaxation": {"source": "a calculated one from the Materials Project", "space_group": "P6/mmm", "cell": {"a": 5.36, "c": 8.781}, "sites": [["Zr", "1a", 0, 0, 0], ["Mn", "6i", 0.5, 0, 0.2552], ["Ga", "2d", "1/3", "2/3", 0.5], ["Sn", "2c", "1/3", "2/3", 0], ["Sn", "2e", 0, 0, 0.3354]]}}, "values": {"formation_energy_eV_per_atom": -0.157, "energy_above_hull_meV_per_atom": 50, "cohesive_energy_eV_per_atom": 3.52, "band_gap_eV": 0.0, "states_at_fermi_level_per_eV_per_atom": 0.56, "unenhanced_sommerfeld_coefficient_mJ_per_K2_per_mol_of_atoms": 1.32, "density_g_per_cm3": 7.36, "volume_Å3_per_atom": 17.96, "magnetic_order": "antiferromagnetic", "kind_of_order_is_decided_in_this_method": true, "net_moment_μB_per_formula_unit": 0.0, "formation_energy_with_spin_orbit_eV_per_atom": -0.156, "band_gap_with_spin_orbit_eV": 0.0, "states_at_fermi_level_with_spin_orbit_per_eV_per_atom": 0.56, "dimensions_of_bonding": 3, "is_polar": false, "nearest_neighbours_Å": {"Mn–Ga": 2.69, "Mn–Sn": 2.78, "Zr–Sn": 2.98}, "neighbours": {"Zr": "8 Sn (2 at 2.98 and 6 at 3.18 Å)", "Mn": "2 Ga at 2.69 Å, 4 Mn at 2.75 Å and 4 Sn (2 at 2.78 and 2 at 2.84 Å)", "Ga": "6 Mn at 2.69 Å and 3 Ga at 3.18 Å", "Sn1": "6 Mn at 2.78 Å, 3 Sn at 3.18 Å and 3 Zr at 3.18 Å", "Sn2": "6 Mn at 2.84 Å, 1 Sn at 2.92 Å and 1 Zr at 2.98 Å"}, "shortest_distances_of_other_pairs_Å": {"Ga–Sn": 3.5, "Zr–Mn": 3.57}, "lowest_mixture_of_other_formulas": [{"formula": "Mn3Ga", "space_group": "I4/mmm", "share_of_atoms": 0.615, "formation_energy_eV_per_atom": -0.172, "structure_is_from": "the Materials Project"}, {"formula": "ZrSn2", "space_group": "Fddd", "share_of_atoms": 0.231, "formation_energy_eV_per_atom": -0.434, "structure_is_from": "the Materials Project"}, {"formula": "Sn", "share_of_atoms": 0.154}], "energy_above_that_mixture_meV_per_atom": 50}, "notes_on_the_results": {"notes": ["The formation energy is relative to ω-Zr (lower in r²SCAN than its usual form), antiferromagnetic δ-Mn (lower in r²SCAN than its usual form), α-Ga and grey Sn.", "Learned potentials relaxed some other structures of this formula and put them higher, and DFT didn't calculate them, so one may still be lower."]}, "run_times": {"relaxation_and_ground_state": ["The learned potential PET-OMat, first guess at the structure, which DFT may not use (13 atoms): 11 s on 4 vCPUs (Intel Xeon).", "r²SCAN single point (13 atoms, 75 k-points, spin-polarised): 93 s on 4 vCPUs (AMD EPYC 9R45).", "r²SCAN relaxation, 2 runs (13 atoms, spin-polarised): 55 s (245 k-points, 10 steps) and 57 s (600 k-points, 5 steps) on 4 vCPUs.", "r²SCAN relaxation (13 atoms, 486 k-points, spin-polarised, 5 steps): 23 s on 16 vCPUs (AMD EPYC).", "r²SCAN single point, 3 runs (13 atoms, spin-polarised, light settings): from 20 s to 26 s (both of those: 196 k-points) on 4 vCPUs (AMD EPYC), summing to 67 s.", "r²SCAN single point, 14 runs (spin-polarised): from 9 s (13 atoms, 196 k-points, light settings) to 90 s (26 atoms, 300 k-points) on 16 vCPUs, summing to 5.8 min.", "r²SCAN single point, 2 runs (13 atoms, spin-polarised): 32 s (600 k-points) and 93 s (486 k-points) on 4 vCPUs (Intel Xeon).", "r²SCAN relaxation, 4 runs (spin-polarised): from 19 s (13 atoms, 245 k-points, 6 steps) to 80 s (26 atoms, 96 k-points, 6 steps) on 16 vCPUs, summing to 3.4 min.", "r²SCAN single point with band energies (26 atoms, 300 k-points, bands at 57 k-points, spin-polarised): 67 s on 16 vCPUs (AMD EPYC).", "r²SCAN single point with density of states (26 atoms, 54 k-points, 432-point k-mesh for the density of states, spin-polarised): 34 s on 16 vCPUs (AMD EPYC).", "r²SCAN+SOC single point with density of states (26 atoms, 54 k-points, 432-point k-mesh for the density of states): 86 s on 16 vCPUs (AMD EPYC).", "Together these used 3.8 vCPU-hours."]}}